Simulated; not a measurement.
{"formula": "NaCaPaS4", "space_group": "Imma", "property": "orbital make-up of the electronic states", "method": {"name": "r²SCAN+rVV10, with Löwdin's projections of the states", "program": "our DFT code", "known_error": "In our tests on 61 crystals, our DFT code and VASP agreed within 0.05 eV on a centre and 1 point on a share nine times in ten, but another choice of orbitals often changes a share by 10 to 60% of itself, and typically moves a centre by 0.1 eV, or by 0.3 for an early metal's d and 0.7 for a metal's p."}, "notes": ["Our DFT code projects the states on free atoms' orbitals, made orthogonal by Löwdin's method, and our own script averages over energy, so counts and shares are approximate.", "A shell's centre is the mean energy of the middle 80% of its filled states, over all its element's atoms, and its marks are the means around their 10% and 90% points. Its count includes its share of the bonds, so a formally empty shell has one too.", "Energies are from the valence-band top, and states are counted down to −12 eV, or −17 for Pa 6d and S 3p. A shell may have gaps between its marks, so its centre is a mean and needn't be a level. Weight in a distant band can pull a mark far out, and the centre too.", "In reality the 5f states of Pa are much changed by spin–orbit coupling and by correlation, which are left out, so their figures are only a rough guide.", "The shares of the highest filled and the lowest empty state are means over any states that are degenerate with them. Those within 0.3 eV can differ, since a flatter band nearby can outweigh that state.", "The rest of the states lies in shells that aren't named, such as most elements' outer s, or in no orbital, as between the atoms. Most metals' empty p shells aren't projected on, so their neighbours' counts and shares take in part of that weight.", "The empty d shell of Ca is projected on for the shares, and not for the counts.", "The d shells of Ca and Pa are wide enough to take in part of the neighbours' states, so their weight in the filled states can be too high.", "The remaining notes are on the crystal's structure and ground state.", "Few compounds of Pa have been made, so a missing competing phase is likelier than usual.", "The gap in r²SCAN+rVV10 is typically 20 to 30% too narrow, by our tests.", "With spin–orbit coupling a gap in r²SCAN+rVV10 is usually too narrow, so it needn't be nearer the real one than the gap without."], "values": {"filled_shells": {"Pa 6d": {"electrons_per_atom": 2.7, "centre_eV": null, "lower_mark_eV": null, "upper_mark_eV": -1.4}, "Pa 5f": {"electrons_per_atom": 1.7, "centre_eV": -1.01, "lower_mark_eV": -3.0, "upper_mark_eV": -0.5}, "S 3p": {"electrons_per_atom": 4.7, "centre_eV": -1.45, "lower_mark_eV": -2.7, "upper_mark_eV": -0.5}}, "shares_within_0.3_eV_of_the_valence_band_top_percent": {"S 3p": 92, "Pa 5f": 3, "Ca 3d": 2, "Pa 6d": 1, "the rest": 1}, "shares_within_0.3_eV_of_the_conduction_band_bottom_percent": {"Pa 5f": 95, "S 3p": 2, "Pa 6d": 1, "Ca 3d": 1, "the rest": 1}, "shares_of_the_highest_filled_state_percent": {"S 3p": 98, "Pa 6d": 1, "the rest": 1}, "shares_of_the_lowest_empty_state_percent": {"Pa 5f": 95, "S 3p": 1, "the rest": 4}}, "structure": {"cell": {"a": 8.107, "b": 8.252, "c": 11.354}, "sites": [["Na", "4e", 0, 0.25, 0.6378], ["Ca", "4c", 0.25, 0.25, 0.25], ["Pa", "4a", 0, 0, 0], ["S", "8h", 0, 0.0181, 0.2262], ["S", "8i", 0.2152, 0.25, 0.0001]], "relaxed_in": "r²SCAN+rVV10", "starting_structure": "a calculated one from the Alexandria database"}, "ground_state": {"method": "r²SCAN+rVV10", "program": "our DFT code", "energy_above_hull_meV_per_atom": 55, "magnetic_order": "none"}, "notes_on_the_results": {"notes": ["Part of Pa 6d lies far down, among the s bands, which pull its lower mark down to −11.4 eV, and can pull its centre too, which comes out at −3.87 eV, so neither is given as a value."]}, "run_times": {"this_property": ["Our DFT code, r²SCAN+rVV10 single point with density of states, 2 runs (14 atoms, 5×5×5 k-mesh, 10×10×10 k-mesh for the density of states): 28 to 55 s each on 16 vCPUs.", "Of these, the runs added for the analysis of the shells (methods run: r²SCAN+rVV10) used 15 vCPU-minutes.", "Of these, the runs added for the analysis of the band edges (methods run: r²SCAN+rVV10) used 7.5 vCPU-minutes.", "A calculation may also rest on runs that weren't added for it."]}}